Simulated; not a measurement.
{"film": "W", "face": "W(110)", "precursor": "WOF4", "co_reactants": ["(CH3)2NNH2"], "about": "A calculated cycle of thermal atomic layer deposition (ALD), in growth on one face of the film itself, so it says nothing of nucleation on another material. Its values are calculated, and use a measurement only where they say so. The precursor and the process may never have been tried, and volatility wasn't calculated. * marks an adsorbed species, (g) a gas and (s) a solid. Formulas show which atoms are joined, and no multiple bonds.", "caveat": "In rev-vdW-DF2's tests of this slab with Cl, CO and an adatom, a finer k-mesh than the energies' moved an energy of adsorption by up to 0.04 eV (2.1%), a wider cell (where the site was the same) by 0.010 eV (0.5%), and more held layers by 0.02 eV (0.8%), where the percentages are of those energies' mean size.", "series": ["Thermal ALD on W(110) with (CH3)2NNH2, in which the metal's precursor changes", "Thermal ALD on W(110) from WOF4, in which the co-reactant changes", "Thermal ALD from WOF4 and (CH3)2NNH2, in which the film or its face changes"], "conditions": "WOF4 at 10 Pa for 2 s, then (CH3)2NNH2 at 100 Pa for 10 s, each followed by 5 s in vacuum.", "method": {"slab": "The slab was cut from the crystal at rev-vdW-DF2's lattice (a = 3.172 Å), and is 6.7 Å thick, with its lowest 50% of atoms held.", "dft": "Plane-wave PAW DFT in our DFT code. Each adsorbed fragment and each step was calculated alone on a slab about 11 to 14 Å wide. Learned potentials proposed poses and paths, and rev-vdW-DF2 gave the structures and the adsorbates' harmonic vibrations. r²SCAN+rVV10, optB88-vdW and RPBE are single points on those. optB88-vdW is close kin to rev-vdW-DF2, so their agreement shows little. RPBE has no dispersion, and can leave a molecule unbound on those structures, which acts as a false barrier to its landing, so its kinetics means little for bulky precursors.", "network": "The steps were listed by rule: the loss of each ligand, the scissions of small fragments, chosen transfers of H and of ligands, and the ways to volatile products. A step outside that list may be faster. A metal complex or silane that any of our cycles doses is taken only in the pose in which it lands, even where a step makes it on the face. Some have a form that is lower by 0.2 to about 2 eV, so such a step can be far too slow. A larger ligand breaks down only by the one or two routes that a rough search with the learned potential PET-MAD found easiest, and takes H in one order. That choice matters: for one Ru precursor, adding other cycles' carbon fragments cut the growth 7 to 600 times, and the precursor's own deposition thousands of times.", "rates": "Harmonic transition-state theory, on the adsorbates' own modes less a saddle's lowest, with those under 50 cm⁻¹ raised to that, and ideal gases with their full entropy. There's no tunnelling, and equivalent paths count once. Diffusion and a molecule's landing in its adsorbed state are assumed to have no barrier. An atom joins or leaves a solid, with no barrier, as a bare adatom. On a flat face a lone one usually lies well above the solid, so the last ligand may leave more easily at a real step or island. A metal atom can also do so with one of the face's O, as at a kink, and in a further run with one halogen. Either can give etching, which may or may not be real. Where DFT's layers of a compound film's own elements, or of Al or Zn, gather into islands, atoms also pass straight between those and the solids, which can speed etching as well as growth, though a step's values are a lone adatom's. Other atoms first have to leave theirs.", "simulation": "Our own mean-field rate equations, with 15 sites a nm² and nothing fitted to measurements, ran from the clean face for up to 100 cycles. Residues can go on building up for thousands, so even a growth that isn't marked as still changing may later fall, or stop. By-products never return, one with a metal, Si or B but no C or H leaves no faster than its vapour pressure in that functional allows (where it isn't also a reactant, and the calculated solids and 100 Pa of O2 can make it up; RPBE's is often many powers of ten above the others', and can give false etching), and the face keeps its structure. In a cycle, residues stay on top and block the face, and a solid that their chemical potentials favour is only noted. The precursor was also run by itself, on the steps that all its cycles on this face share, and once more with its metal's carbides, nitrides, oxides and phosphides free to grow and one atomic layer of the film within reach. Any carbon of its own can also become graphite, with no barrier, in a third such run, and in no other. In those three its own O, and its N except on a nitride, are crowded as its other fragments are. No other solid has a surface of its own, so the model can miss the growth of an oxide that ends a real window. The cycles ended sooner only where they repeated exactly, or were very slow to integrate. Any others are marked as still changing if their deposit varied by over 5% plus 0.005 atoms a nm² in the last 30, unless they swing. A swing's mean can depend on the time steps. Bare foreign adatoms that are under 1e-20 a site name no solid, unless the face also holds islands of them, or bare carbon chains.", "crowding": "A fragment's binding weakens as in DFT's layers of it, or of one with the same two or more atoms other than H, and steeply beyond the densest, which a small cell can make too sharp for a large ligand. Any other, and NH3, is raised by the layer's spreading pressure times its van der Waals footprint, and if it's volatile by at most its binding. Any attraction in DFT's layers is left out, unless single atoms gather into islands. A gas with a calculated vapour pressure counts as volatile above 1e-4 Pa, a sharp switch that can itself start or stop the growth. Only this cycle's own layers lend their curves, so another cycle on this face may crowd the same fragment differently. A molecule that may lie on top of the layer takes almost no room, so one that evaporates slowly can pile up past a layer. A metal complex's saddle is raised as its reactants are, and any other by the mean of its two sides. There are no hydrogen bonds between unlike species, so NH3 and H2O are hindered too much. In 5678 of our rev-vdW-DF2 calculations of a fragment or a saddle in a layer of another, made after this rule was chosen, the mean rise was 0.52 eV, and 0.80 eV by this rule, whose mean error was 0.50 eV (77% of the rises' mean size). 40% of those layers were of O, CO, Cl or F, and 75% on pure metals. A full layer can jam, since a step's products need their whole size in it, which can give a false lack of growth. Growth can be very sensitive to those sizes: making one residue 7% smaller cut one cycle's a hundredfold, and giving fragments that differ only in H their own sizes, in place of one, moved some onsets by over 200 K, in several functionals alike. The model also assumes that H crowds only H, that bare metal atoms crowd only each other, that a co-reactant's own O, N, halogen, Si, B, Al or Zn species crowd only each other (but for O beside a halide or oxide precursor), and that all the rest crowd each other. In DFT's layers those groups do crowd each other. The assumption stands in for a real layer's defects and for reactions on top of it, so the groups' amounts can add up to more than a real face holds. One further run has a single group. Where a layer was calculated in two cells, and its lone fragment binds more strongly in the wider one than in the narrower, that gain is left out, as is any smaller repulsion."}, "checks_against_measurements": ["This model missed our pass mark against published processes (70% of each outcome right, and temperatures within 50 K, better than guessing their median and 75% in order). So did an earlier version, whose cases guided its changes. It ran at its own doses, on flat faces, and is fitted to no case, but wasn't built blind to any. Growth counted, self-limited or not, at any temperature that the paper tried, unless one foreign solid stayed favoured. The figures are rev-vdW-DF2's. Its new cases are too few for a pass. Of 6 processes that grew the metal, it grew it in 3, but all of those are just old cases with one more dose. In 6 that grew an oxide or a nitride, it grew no metal, but nothing else either. For 7 precursors, its temperatures of decomposition were a mean 219 K from the published ones (42% of the absolute temperature; +162 K with its sign), or 120 K (23%; +40 K) if their carbon can become graphite, against 85 K for guessing their median. Many of the published ones are only upper bounds, and one is disputed. On the old cases, which are no test of the changes, it grew the metal in 19 of the 24 that did (RPBE in 4, and rev-vdW-DF2 in 2 if every adsorbate crowds every other), and wrongly in 3 of the 11 that didn't. It was off by 78 K (16%; +58 K) in 18 lowest reported temperatures of growth, against 47 K for guessing, and by 267 K (50%; +255 K) in 8 of decomposition, or 126 K (24%; +37 K) with graphite, against 86 K. Temperatures outside 50 to 650 °C count as those ends, and without graphite 9 of the 15 precursors didn't decompose below 650 °C. Most of the processes that grew the metal burn the ligands of Ru, Rh or Ir, and none confirms the model's growth from a chloride, or of a silicide or an aluminide.", "The model also missed our pass mark on published processes for Co, Cu, Ni, Pt, W and four nitrides, with no silicide or aluminide among them. They were listed beforehand, but the model was then changed after runs on closely related cycles, and a few weren't calculated. In rev-vdW-DF2 it grew the metal in 13 of 15 that did (7 if every adsorbate crowds every other, and 4 in RPBE), though two of those were only a Cu precursor's own decomposition. The count stayed at 13 until more of nitrogen's steps were added, which made it 14, but that came after these results had been seen, so the gain is no test. It grew the metal in just 2 of 12 more that had been set aside as poorer tests. It grew a conducting nitride in 2 of 10 that did, and only from 450 °C. Of 28 that gave an oxide, another nitride or nothing, it wrongly grew the conductor in 11 (4 with that crowding), and nothing in 14. With O₂ or O₃ as the only co-reactant, all 12 processes of Co, Cu, Ni and W really gave oxides, but it gave the metal in 7. It was off by a mean 122 K (23% of the absolute temperature; +89 K with its sign) in 11 lowest reported temperatures of growth, most of all on the nitrides, against 79 K for guessing their median. In 11 temperatures of decomposition, many only bounds and none on Cu or Ni, it was off by 264 K (51%; +264 K), or 135 K (26%; +84 K) with graphite, against 66 K. Those figures count as 650 °C the 2 that didn't grow below that, and the 7 that didn't decompose (1 with graphite).", "Against the tabulated enthalpies of 26 whole reactions of 12 precursors (halides, carbonyls and RuO₄), for each molecule of precursor, the mean absolute error was 1.57 eV (47% of the mean size) in rev-vdW-DF2, 1.59 (47%) in r²SCAN+rVV10, 1.94 (57%) in optB88-vdW and 1.76 (52%) in RPBE. Every one was too far uphill in every method, so the methods' spread doesn't show this error. VASP repeated three of them in all but RPBE, and was a further 0.05 to 0.36 eV uphill (2% to 13% of the error). In rev-vdW-DF2, 93 differences between them of over 0.3 eV (5.1 on average) were 15% off, and 95% had the right sign. So rev-vdW-DF2 missed our pass mark (0.5 eV and 15%). For 3 that burn two precursors' ligands, the mean absolute error was 5.53 eV (8.9% of the mean size) in rev-vdW-DF2, 4.46 (7.1%) in r²SCAN+rVV10, 5.67 (9.1%) in optB88-vdW and 4.88 (7.8%) in RPBE. So rev-vdW-DF2 missed our pass mark (the same).", "Against 15 barriers of small molecules on Ru, Rh, Ir and NiAl, derived from measurements (three are those of functionals that match molecular beams, one of them RPBE), the mean absolute error was 0.41 eV (46% of the mean size) in rev-vdW-DF2, 0.50 (55%) in r²SCAN+rVV10, 0.35 (39%) in optB88-vdW and 0.16 (18%) in RPBE. On average rev-vdW-DF2 put the 7 from the gas 0.56 eV (77%) too low, the 5 splittings on the surface 0.29 eV (31%) too low and the 3 recombinations 0.28 eV (22%) too high. In rev-vdW-DF2, 29 differences between them of over 0.2 eV (0.87 on average) were 58% off, and 86% had the right sign. So rev-vdW-DF2 missed our pass mark (0.2 eV and 25%, with differences under 50% off and 85% right in sign). RPBE met it. Trends between faces are barely tested. No measured case had a halogen, a precursor or a large ligand, or was on Mo or a silicide.", "Against 9 binding energies of H, O and small molecules on Ru, Rh and Ir, derived from measurements, the mean absolute error was 0.33 eV (29% of the mean size) in rev-vdW-DF2, 0.49 (43%) in r²SCAN+rVV10, 0.33 (29%) in optB88-vdW and 0.29 (25%) in RPBE. In rev-vdW-DF2, all of them were too strong. RPBE's error is mostly that of NH₃ and two alkanes, which it binds too weakly or not at all. In rev-vdW-DF2, 7 differences between them of over 0.2 eV (0.61 on average) were 25% off, and 100% had the right sign. So rev-vdW-DF2 missed our pass mark (0.2 eV and 25%, with differences under 50% off and 85% right in sign). Trends between faces are barely tested. No measured case had a halogen, a precursor or a large ligand, or was on Mo or a compound."], "this_network": {"fragments": 94, "steps": {"with a saddle": 177, "with no saddle on their lowest proposed path": 1, "with an estimated top": 4, "dropped, since a fragment of theirs falls apart by itself": 1}, "layers": 17}, "how_steps_are_given": "Each functional's list is the reaction energy and the barrier (electronic, in eV), and log10 of the rate constant per second at 200, 300 and 400 °C. All are for the bare face, and count from reactants that lie apart, so crowding changes them. A rate is the constant times each reactant's coverage, and a landing's is for one site at its dose's pressure. The bonds and the prefactor are rev-vdW-DF2's, and the prefactor goes with the electronic barrier at 300 °C. The lists of fastest steps rank only scissions, chosen transfers and desorption, and not additions or most other reverse steps, which may be faster.", "cycle": {"simulation": "rev-vdW-DF2's at 400 °C", "outcome": "no growth of W, with solid WC favoured", "route": "A closed route for one unit of film, which doesn't run at any useful rate. It's pieced together from the commonest steps in any of that simulation's cycles, with a preference for taking up a co-reactant and for ordinary by-products.", "net": {"reaction": "WOF4(g) + 1/2 (CH3)2NNH2(g) → W(s) + CO(g) + 1/2 N2(g) + 4 HF(g)", "electronic energy, and free energy at 200, 300 and 400 °C with each gas at 1 bar, in eV": {"rev-vdW-DF2": [3.98, 1.06, 0.5, -0.06], "r²SCAN+rVV10": [4.27, 1.35, 0.79, 0.23], "optB88-vdW": [4.23, 1.31, 0.75, 0.18], "RPBE": [3.64, 0.72, 0.16, -0.4]}, "agreement": "The functionals agree on the sign at 300 °C, where they differ by up to 0.63 eV, or 115% of its mean size.", "by_other_methods": {"about": "Enthalpy at 298 K, partly from measurement. The gases and the solid's free atoms are in each method, in Gaussians, with rev-vdW-DF2's vibrations. The atoms condense by their elements' measured enthalpies of sublimation (CRC Handbook, 2000), and a compound forms from its elements in rev-vdW-DF2. It has no spin–orbit coupling, whose lowering of a heavy atom would put deposition further downhill. No rate or simulation uses it. Against the tabulated enthalpies of 12 reductions of gaseous halides and oxides by H₂, the mean absolute error was 0.46 eV (20% of the mean size) in ωB97M-V, 0.55 (23%) in ωB97M(2) and 0.35 (15%) in CCSD(T). So ωB97M-V missed our pass mark (0.5 eV and 15%). On the 26 reactions by which the slabs' methods were checked, the mean absolute error was 0.72 eV (21% of the mean size) in ωB97M-V, 0.85 (25%) in ωB97M(2) and 0.32 (9.4%) in CCSD(T). On the 3 that burn ligands, the mean absolute error was 1.68 eV (2.7% of the mean size) in ωB97M-V, 1.68 (2.7%) in ωB97M(2) and 0.32 (2.1%) in CCSD(T) (on the 1 that gave a value). No scored case had Rh or Ir.", "enthalpy_at_25_°C_eV": {"CCSD(T)": 2.4, "ωB97M-V": 2.32, "ωB97M(2)": 2.86}}}, "doses": [{"dose": "WOF4", "sum": "WOF4(g) → W(s) + 4 F* + O*", "steps": [{"step": "WOF4(g) → WOF4*", "rev-vdW-DF2": [-2.87, 0.0, 3.7, 3.6, 3.6], "r²SCAN+rVV10": [-3.4, 0.0, 3.7, 3.6, 3.6], "optB88-vdW": [-2.9, 0.0, 3.7, 3.6, 3.6], "RPBE": [-1.44, 0.0, 3.7, 3.6, 3.6]}, {"step": "WOF4* → WOF3* + F*", "rev-vdW-DF2": [-0.76, 0.15, 11.4, 11.7, 11.9], "r²SCAN+rVV10": [-0.8, 0.19, 11.0, 11.4, 11.6], "optB88-vdW": [-0.76, 0.14, 11.5, 11.7, 11.9], "RPBE": [-0.79, 0.07, 12.3, 12.4, 12.5], "bonds_at_the_saddle": "W–F 2.90 Å", "log10_prefactor": 13.0}, {"step": "WOF3* → WOF2* + F*", "rev-vdW-DF2": [0.15, 0.78, 4.7, 6.2, 7.2], "r²SCAN+rVV10": [0.18, 0.82, 4.3, 5.8, 6.9], "optB88-vdW": [0.15, 0.77, 4.8, 6.2, 7.2], "RPBE": [0.14, 0.76, 5.0, 6.4, 7.4], "bonds_at_the_saddle": "W–F 2.53 Å", "log10_prefactor": 13.0}, {"step": "WOF2* → WF2* + O*", "rev-vdW-DF2": [-0.64, 0.33, 9.1, 9.7, 10.2], "r²SCAN+rVV10": [-0.76, 0.27, 9.8, 10.3, 10.6], "optB88-vdW": [-0.6, 0.35, 8.9, 9.5, 10.0], "RPBE": [-0.41, 0.48, 7.5, 8.4, 9.0], "bonds_at_the_saddle": "W–O 2.62 Å", "log10_prefactor": 12.6}, {"step": "WF2* → WF* + F*", "rev-vdW-DF2": [0.23, 0.71, 5.9, 7.2, 8.1], "r²SCAN+rVV10": [0.23, 0.79, 5.0, 6.5, 7.5], "optB88-vdW": [0.23, 0.71, 5.9, 7.2, 8.2], "RPBE": [0.08, 0.51, 8.1, 9.0, 9.7], "bonds_at_the_saddle": "W–F 2.59 Å", "log10_prefactor": 13.5}, {"step": "WF* → W* + F*", "rev-vdW-DF2": [0.62, 0.96, 2.4, 4.1, 5.4], "r²SCAN+rVV10": [0.65, 1.06, 1.3, 3.2, 4.6], "optB88-vdW": [0.61, 0.93, 2.6, 4.4, 5.6], "RPBE": [0.86, 1.13, 0.5, 2.6, 4.1], "bonds_at_the_saddle": "W–F 3.23 Å", "log10_prefactor": 12.5}, {"step": "W* → W(s)", "reaction_energy_eV": {"rev-vdW-DF2": -1.3, "r²SCAN+rVV10": -1.36, "optB88-vdW": -1.22, "RPBE": -1.2}}]}, {"dose": "(CH3)2NNH2", "sum": "1/2 (CH3)2NNH2(g) + 4 F* + O* → CO(g) + 1/2 N2(g) + 4 HF(g)", "steps": [{"step": "(CH3)2NNH2(g) → (CH3)2NNH2*", "times": "1/2", "rev-vdW-DF2": [-1.88, 0.0, 5.0, 5.0, 4.9], "r²SCAN+rVV10": [-2.13, 0.0, 5.0, 5.0, 4.9], "optB88-vdW": [-1.88, 0.0, 5.0, 5.0, 4.9], "RPBE": [-0.72, 0.0, 5.0, 5.0, 4.9]}, {"step": "(CH3)2NNH2* → N(CH3)2* + NH2*", "times": "1/2", "rev-vdW-DF2": [-2.38, 0.29, 11.0, 11.4, 11.7], "r²SCAN+rVV10": [-2.5, 0.4, 9.8, 10.5, 10.9], "optB88-vdW": [-2.4, 0.25, 11.4, 11.8, 12.0], "RPBE": [-2.28, 0.3, 10.9, 11.3, 11.7], "bonds_at_the_saddle": "N–N 1.83 Å", "log10_prefactor": 14.0}, {"step": "N(CH3)2* → CH3NCH2* + H*", "times": "1/2", "rev-vdW-DF2": [-0.93, 0.49, 8.7, 9.4, 9.9], "r²SCAN+rVV10": [-1.16, 0.49, 8.6, 9.3, 9.8], "optB88-vdW": [-0.8, 0.57, 7.8, 8.7, 9.3], "RPBE": [-0.86, 0.54, 8.1, 8.9, 9.5], "bonds_at_the_saddle": "C–H 1.47 Å", "log10_prefactor": 13.7}, {"step": "CH3NCH2* → CH3NCH* + H*", "times": "1/2", "rev-vdW-DF2": [-0.7, 0.27, 11.2, 11.6, 11.9], "r²SCAN+rVV10": [-0.89, 0.28, 11.1, 11.5, 11.8], "optB88-vdW": [-0.64, 0.3, 11.0, 11.4, 11.7], "RPBE": [-0.67, 0.29, 11.0, 11.4, 11.7], "bonds_at_the_saddle": "C–H 1.63 Å", "log10_prefactor": 14.0}, {"step": "CH3NCH* → CH3N* + CH*", "times": "1/2", "rev-vdW-DF2": [-1.26, 0.59, 7.2, 8.2, 8.9], "r²SCAN+rVV10": [-1.36, 0.69, 6.2, 7.4, 8.2], "optB88-vdW": [-1.29, 0.53, 7.8, 8.7, 9.4], "RPBE": [-1.3, 0.57, 7.4, 8.4, 9.1], "bonds_at_the_saddle": "C–N 2.00 Å", "log10_prefactor": 13.4}, {"step": "CH3N* → CH2N* + H*", "times": "1/2", "rev-vdW-DF2": [-0.19, 0.52, 8.1, 8.8, 9.3], "r²SCAN+rVV10": [-0.3, 0.49, 8.4, 9.1, 9.6], "optB88-vdW": [-0.13, 0.6, 7.2, 8.1, 8.7], "RPBE": [-0.11, 0.62, 7.0, 7.9, 8.6], "bonds_at_the_saddle": "C–H 1.56 Å", "log10_prefactor": 13.4}, {"step": "CH2N* → HCN* + H*", "times": "1/2", "rev-vdW-DF2": [-0.84, 0.38, 10.5, 10.9, 11.3], "r²SCAN+rVV10": [-1.12, 0.27, 11.6, 11.9, 12.1], "optB88-vdW": [-0.72, 0.49, 9.3, 10.0, 10.5], "RPBE": [-0.79, 0.45, 9.7, 10.3, 10.7], "bonds_at_the_saddle": "C–H 1.45 Å", "log10_prefactor": 14.3}, {"step": "HCN* → CH* + N*", "times": "1/2", "rev-vdW-DF2": [-0.8, 0.97, 3.3, 5.0, 6.3], "r²SCAN+rVV10": [-0.92, 1.04, 2.6, 4.5, 5.8], "optB88-vdW": [-0.84, 0.92, 3.9, 5.5, 6.7], "RPBE": [-0.83, 0.98, 3.2, 5.0, 6.2], "bonds_at_the_saddle": "C–N 2.00 Å", "log10_prefactor": 13.6}, {"step": "NH2* → NH* + H*", "times": "1/2", "rev-vdW-DF2": [-0.98, 0.58, 9.0, 9.8, 10.3], "r²SCAN+rVV10": [-1.17, 0.51, 9.7, 10.3, 10.8], "optB88-vdW": [-0.92, 0.66, 8.1, 9.0, 9.7], "RPBE": [-0.89, 0.66, 8.2, 9.1, 9.7], "bonds_at_the_saddle": "N–H 1.23 Å", "log10_prefactor": 14.8}, {"step": "CH* → C* + H*", "rev-vdW-DF2": [0.11, 1.28, 0.6, 2.8, 4.4], "r²SCAN+rVV10": [0.01, 1.27, 0.7, 2.9, 4.4], "optB88-vdW": [0.17, 1.33, 0.1, 2.3, 4.0], "RPBE": [0.25, 1.32, 0.2, 2.5, 4.1], "bonds_at_the_saddle": "C–H 1.58 Å", "log10_prefactor": 14.1}, {"step": "NH* → H* + N*", "times": "1/2", "rev-vdW-DF2": [-0.22, 1.24, 1.7, 3.7, 5.2], "r²SCAN+rVV10": [-0.34, 1.28, 1.3, 3.4, 4.9], "optB88-vdW": [-0.2, 1.29, 1.2, 3.3, 4.8], "RPBE": [-0.24, 1.24, 1.7, 3.7, 5.2], "bonds_at_the_saddle": "N–H 1.36 Å", "log10_prefactor": 14.7}, {"step": "C* + O* → CO*", "rev-vdW-DF2": [1.85, 2.49, -13.0, -8.4, -5.2], "r²SCAN+rVV10": [2.06, 2.76, -15.9, -10.8, -7.2], "optB88-vdW": [1.81, 2.45, -12.6, -8.0, -4.9], "RPBE": [1.53, 2.36, -11.6, -7.2, -4.2], "bonds_at_the_saddle": "C–O 1.88 Å", "log10_prefactor": 13.5}, {"step": "CO* → CO(g)", "rev-vdW-DF2": [-5.1, -1.4, 1.2], "r²SCAN+rVV10": [2.33, 2.33, -8.1, -3.9, -1.0], "optB88-vdW": [1.95, 1.95, -4.0, -0.5, 1.9], "RPBE": [1.52, 1.52, 0.5, 3.2, 5.1], "log10_prefactor": 16.6}, {"step": "F* + H* → HF*", "times": "4", "rev-vdW-DF2": [1.61, 1.69, -4.2, -1.1, 1.1], "r²SCAN+rVV10": [1.81, 1.89, -6.3, -2.8, -0.4], "optB88-vdW": [1.64, 1.74, -4.6, -1.5, 0.8], "RPBE": [1.44, 1.58, -3.0, -0.1, 2.0], "bonds_at_the_saddle": "F–H 1.15 Å", "log10_prefactor": 13.8}, {"step": "HF* → HF(g)", "times": "4", "rev-vdW-DF2": [0.31, 0.31, 11.0, 11.5, 11.8], "r²SCAN+rVV10": [0.41, 0.41, 9.9, 10.6, 11.1], "optB88-vdW": [0.31, 0.31, 11.0, 11.5, 11.8], "RPBE": [0.04, 0.04, 13.0, 13.1, 13.1], "log10_prefactor": 14.2}, {"step": "2 N* → N2*", "times": "1/2", "rev-vdW-DF2": [2.17, 2.52, -13.3, -8.6, -5.3], "r²SCAN+rVV10": [2.31, 2.74, -15.6, -10.6, -7.0], "optB88-vdW": [2.24, 2.54, -13.4, -8.8, -5.5], "RPBE": [2.15, 2.49, -12.9, -8.3, -5.1], "bonds_at_the_saddle": "N–N 1.79 Å", "log10_prefactor": 13.5}, {"step": "N2* → N2(g)", "times": "1/2", "rev-vdW-DF2": [1.7, 1.7, -1.6, 1.5, 3.6], "r²SCAN+rVV10": [2.02, 2.02, -5.1, -1.4, 1.2], "optB88-vdW": [1.55, 1.55, 0.0, 2.8, 4.8], "RPBE": [0.9, 0.9, 6.9, 8.5, 9.7], "log10_prefactor": 16.4}]}]}, "competing_reactions": {"fastest_steps_of_each_reactant_and_ligand": {"WOF4*": [{"step": "WOF4* → WOF3* + F*", "values": "as above"}, {"step": "WOF4* → WF4* + O*", "rev-vdW-DF2": [-0.96, 0.14, 11.0, 11.2, 11.4], "r²SCAN+rVV10": [-1.1, 0.08, 11.6, 11.7, 11.8], "optB88-vdW": [-0.94, 0.15, 10.8, 11.1, 11.3], "RPBE": [-0.91, 0.2, 10.4, 10.7, 11.0], "bonds_at_the_saddle": "W–O 2.47 Å", "log10_prefactor": 12.5}, {"step": "WOF4* + H* → WOF3* + HF*", "note": "Its top is the highest of several saddles.", "rev-vdW-DF2": [0.85, -7.9, -4.2, -1.6], "r²SCAN+rVV10": [1.02, 2.15, -9.0, -5.0, -2.3], "optB88-vdW": [0.88, 2.11, -8.6, -4.7, -2.0], "RPBE": [0.65, 2.21, -9.6, -5.6, -2.8], "bonds_at_the_saddle": "W–F 2.18 Å, F–H 1.16 Å", "log10_prefactor": 13.8}, {"step": "WOF4* → WOF4(g)", "rev-vdW-DF2": [2.87, 2.87, -12.5, -7.3, -3.7], "r²SCAN+rVV10": [3.4, 3.4, -18.1, -12.0, -7.7], "optB88-vdW": [2.9, 2.9, -12.8, -7.6, -3.9], "RPBE": [1.44, 1.44, 2.7, 5.2, 7.0], "log10_prefactor": 17.9}], "(CH3)2NNH2*": [{"step": "(CH3)2NNH2* → N(CH3)2* + NH2*", "values": "as above"}, {"step": "(CH3)2NNH2* → CH3N(CH2)NH2* + H*", "rev-vdW-DF2": [-0.87, 0.47, 8.9, 9.5, 9.9], "r²SCAN+rVV10": [-1.06, 0.46, 9.0, 9.6, 10.0], "optB88-vdW": [-0.75, 0.57, 7.8, 8.6, 9.2], "RPBE": [-0.69, 0.59, 7.5, 8.4, 9.0], "bonds_at_the_saddle": "C–H 1.41 Å", "log10_prefactor": 13.6}, {"step": "(CH3)2NNH2* → (CH3)2NNH2(g)", "rev-vdW-DF2": [1.88, 1.88, -1.2, 2.1, 4.4], "r²SCAN+rVV10": [2.13, 2.13, -3.8, -0.1, 2.5], "optB88-vdW": [1.88, 1.88, -1.2, 2.1, 4.4], "RPBE": [0.72, 0.72, 11.2, 12.3, 13.1], "log10_prefactor": 18.7}]}, "the_precursor_alone": {"about": "One dose and purge of the precursor on the clean face at 400 °C, in rev-vdW-DF2's simulation.", "gases_given_off_less_taken_up_per_nm2": {"WOF4(g)": -49, "WF6(g)": 26, "WO2F2(g)": 18, "WF5(g)": 0.071}, "left_on_each_nm2": {"O*": 13, "F*": 0.09}, "doubt": "For its gases to leave at 400 °C, the model's crowding has to weaken their binding: WO2F2's by at least 1.2 eV. On a real face they may stay, or react in another way.", "one_of_its_routes": "WOF4(g) → 1/2 WF6(g) + 1/2 WO2F2(g)", "steps": [{"step": "WOF4(g) → WOF4*", "values": "as above"}, {"step": "WOF4* → WF4* + O*", "times": "1/2", "values": "as above"}, {"step": "WOF4* → WOF3* + F*", "times": "1/2", "values": "as above"}, {"step": "WOF3* → WOF2* + F*", "times": "1/2", "values": "as above"}, {"step": "WF4* + F* → WF5*", "times": "1/2", "rev-vdW-DF2": [0.54, 0.82, 2.9, 4.5, 5.5], "r²SCAN+rVV10": [0.55, 0.82, 2.9, 4.5, 5.5], "optB88-vdW": [0.55, 0.83, 2.9, 4.4, 5.5], "RPBE": [0.55, 0.9, 2.1, 3.8, 5.0], "bonds_at_the_saddle": "W–F 2.09 Å", "log10_prefactor": 11.7}, {"step": "WF5* + F* → WF6*", "times": "1/2", "rev-vdW-DF2": [1.99, 1.99, -7.1, -3.3, -0.6], "r²SCAN+rVV10": [2.14, 2.14, -8.7, -4.6, -1.7], "optB88-vdW": [1.86, 1.86, -5.7, -2.1, 0.4], "RPBE": [1.49, 1.49, -2.4, 0.1, 1.9], "bonds_at_the_saddle": "W–F 2.18 Å", "log10_prefactor": 14.2}, {"step": "WF6* → WF6(g)", "times": "1/2", "rev-vdW-DF2": [1.14, 1.14, 3.7, 5.6, 7.0], "r²SCAN+rVV10": [1.62, 1.62, -1.5, 1.4, 3.4], "optB88-vdW": [1.32, 1.32, 1.8, 4.1, 5.7], "RPBE": [0.17, 0.17, 13.0, 13.1, 13.1], "log10_prefactor": 15.7}, {"step": "WOF2* + O* → WO2F2*", "times": "1/2", "rev-vdW-DF2": [0.53, 0.8, 4.1, 5.6, 6.6], "r²SCAN+rVV10": [0.55, 0.81, 4.0, 5.5, 6.5], "optB88-vdW": [0.56, 0.8, 4.1, 5.6, 6.6], "RPBE": [0.66, 0.78, 4.3, 5.8, 6.8], "bonds_at_the_saddle": "W–O 2.71 Å", "log10_prefactor": 12.6}, {"step": "WO2F2* → WO2F2(g)", "times": "1/2", "rev-vdW-DF2": [3.74, 3.74, -21.5, -14.7, -9.9], "r²SCAN+rVV10": [4.34, 4.34, -27.9, -20.0, -14.4], "optB88-vdW": [3.7, 3.7, -21.0, -14.3, -9.6], "RPBE": [2.24, 2.24, -5.5, -1.5, 1.3], "log10_prefactor": 18.2}]}, "by_thermodynamics": {"about": "Each reactant's most favourable overall reaction by itself or with the film, whatever its rate, among the calculated solids and this network's gases, by rev-vdW-DF2's free energy at 300 °C.", "WOF4": "none", "(CH3)2NNH2": {"reaction": "6 W(s) + (CH3)2NNH2(g) → 2 W2N(s) + 2 WC(s) + 4 H2(g)", "electronic energy, and free energy at 200, 300 and 400 °C with each gas at 1 bar, in eV": {"rev-vdW-DF2": [-2.21, -4.57, -4.87, -5.18], "r²SCAN+rVV10": [-1.81, -4.17, -4.48, -4.78], "optB88-vdW": [-2.28, -4.64, -4.94, -5.25], "RPBE": [-0.41, -2.77, -3.07, -3.38]}, "agreement": "The functionals agree on the sign at 300 °C, where they differ by up to 1.87 eV, or 43% of its mean size."}}, "decomposition_in_the_gas": {"method": "Single points in Gaussian bases in our DFT code, on PBE0-D3(BJ) structures, for the single steps that a search with the learned potential OrbMol-v2 found likeliest. Saddles have transition-state theory's rates, and bonds that break without one a ceiling, from rejoining at every collision. The rates are for 10 Pa of the vapour in 100 Pa of N2, and are forward ones alone, so less is lost where the products rejoin. Surfaces, chains and routes of several steps aren't counted, and can be far faster. Against 5 measured rates of silanes' and aluminium alkyls' eliminations at high pressure, the rates were off by a mean factor of 18.1 in ωB97M-V, 19.8 in PBE0-D3(BJ) and 86.0 in r²SCAN-D4. As free-energy barriers, in ωB97M-V, 8 differences between them of over 0.2 eV (0.68 on average) were 29% off, and 100% had the right sign. So ωB97M-V missed our pass mark (tenfold, with differences under 50% off and 85% right in sign). No transition metal's rate was checked, nor the slowing at low pressure. These rates aren't in the simulation.", "WOF4": {"fastest_at_400_°C": "WOF4 → WOF3 + F", "log10 of a ceiling on the calculated channels' forward rate per second at 200, 300 and 400 °C": {"ωB97M-V": [-39.7, -29.6, -22.5], "PBE0-D3(BJ)": [-39.5, -29.4, -22.4], "r²SCAN-D4": [-42.5, -31.9, -24.5], "ωB97M(2)": [-40.7, -30.4, -23.2], "CCSD(T)": [-40.8, -30.5, -23.3]}}, "(CH3)2NNH2": {"fastest_at_400_°C": "(CH3)2NNH2 → N(CH3)2 + NH2", "log10 of a ceiling on the calculated channels' forward rate per second at 200, 300 and 400 °C": {"ωB97M-V": [-9.6, -4.9, -1.7], "PBE0-D3(BJ)": [-8.5, -4.0, -1.1], "r²SCAN-D4": [-6.3, -2.5, 0.1], "ωB97M(2)": [-10.2, -5.3, -2.0], "CCSD(T)": [-9.4, -4.7, -1.6]}}}}, "simulated_growth": {"about": "Simulated every 25 °C. Growth is the metal's atoms a nm² in the last cycle, and counts from 0.15. It's unlimited, as in chemical vapour deposition, if it's over 30 or if a dose of the precursor by itself still deposits over a quarter as much after 200 to 1,900 s of it, on the shared steps, which lack any traps or routes that this cycle's add. That deposit may then still be changing, by tenfold or more. What one reactant deposits otherwise is named at about that share, and etching is a net loss of the metal. Such rates assume an endless supply of gas. Self-limited growth needn't be saturated, since the cycle may clear the residues that stop a reactant by itself. A window is where growth is self-limited, the metal's share of the deposit is within 9 at.% of the film's, the precursor doesn't go on depositing with its residues, and no foreign solid is named. One is named only if it's favoured at the end of every dose (in unlimited growth, of the precursor's), among the elements and the incomplete set of compounds, nearly all binary, that were calculated. The face also has to hold over one atom a nm² of each of its foreign elements, even if only in whole ligands, so a solid may be favoured within a window too. Of several, the one that gains most for each of its atoms is named, though another may be more stable. All four functionals put every checked deposition from a halide, a carbonyl or RuO4 too far uphill, by about half of its enthalpy's mean size, so a lack of growth, or etching, may be false even where they agree.", "doubt": "WO2F2 leaves as fast as its vapour pressure in the model allows at 200 to 250 °C in r²SCAN+rVV10; 175 to 200 °C in optB88-vdW. That rate is an upper bound, and the pressure can be several powers of ten off, so any etching, onset or end of growth there is unsure. Near or below the simulated amounts of O*, DFT's layers rebuild the face or react, so their saturation is unsure, and a real face may go on reacting.", "rev-vdW-DF2": {"outcomes": {"50 to 375 °C": "no growth of W, with solid C favoured", "400 to 425 °C": "no growth of W, with solid WC favoured", "450 to 650 °C": "no growth of W, with solid C favoured"}, "°C": [100, 150, 200, 250, 300, 350, 400], "W in a cycle": [0, 0, 0, 0, 0, 0, 0], "W from the precursor alone": [0, 0.013, 0.026, 0, 0, 0, 0], "at_400_°C_where_the_cycles_give_no_growth": {"left_on_each_nm2": {"N*": 7.5, "O*": 7.2, "C2*": 3.2, "F*": 0.065}, "most_limiting_step": "None was confirmed. Making C* + O* → CO* ten times faster both ways raises the growth a few cycles later from 9.4e-07 to 0.0082, the most of 53 tried that pile up no residue, but that gain fades. Over the last 20 of 200 more cycles the mean growth is 0.00011 with that haste, and 7.9e-09 without. No other step was followed so long."}}, "r²SCAN+rVV10": {"outcomes": {"50 °C": "no growth of W, with solid WC favoured", "75 to 325 °C": "no growth of W, with solid C favoured", "350 to 400 °C": "no growth of W", "425 to 450 °C": "no growth of W, with solid C favoured", "475 to 500 °C": "no growth of W, with solid WC favoured", "525 to 550 °C": "no growth of W", "575 to 650 °C": "no growth of W, with solid C favoured"}, "°C": [100, 150, 200, 250, 300, 350, 400], "W in a cycle": [0, 0, 0, 0, 0, 0, 0], "W from the precursor alone": [0, 0, 0.024, 0.0093, 0, 0, 0], "at_400_°C_where_the_cycles_give_no_growth": {"left_on_each_nm2": {"O*": 13, "N*": 1.2, "C2*": 0.44}}}, "optB88-vdW": {"outcomes": {"50 to 650 °C": "no growth of W, with solid C favoured"}, "°C": [100, 150, 200, 250, 300, 350, 400], "W in a cycle": [0, 0, 0, 0, 0, 0, 0], "W from the precursor alone": [0, 0.0091, 0.025, 0, 0, 0, 0], "at_400_°C_where_the_cycles_give_no_growth": {"left_on_each_nm2": {"N*": 7.5, "O*": 4.9, "C2*": 4.4, "F*": 0.11}, "most_limiting_step": "None was confirmed. Making C* + O* → CO* ten times faster both ways raises the growth a few cycles later from 5.1e-07 to 0.042, the most of 57 tried that pile up no residue, but that gain fades. Over the last 20 of 200 more cycles the mean growth is 1.2e-05 with that haste, and -2.8e-08 without. No other step was followed so long."}}, "RPBE": {"outcomes": {"50 °C": "no growth of W, with solid WC favoured", "75 to 175 °C": "no growth of W, with solid C favoured", "200 °C": "no growth of W, with solid WC favoured", "225 °C": "no growth of W, with solid C favoured", "250 to 550 °C": "no growth of W, with solid WC favoured", "575 to 650 °C": "etching, with solid WC favoured"}, "°C": [100, 150, 200, 250, 300, 350, 400], "W in a cycle": [0, 0, 0, 0, 0, -0.016, -0.024], "W from the precursor alone": [0, 0.025, 0.019, 0, 0, -0.017, -0.23], "still_changing_in_the_last_cycle": "400 to 425 and 525 to 575 °C", "at_400_°C_where_the_cycles_give_no_growth": {"left_on_each_nm2": {"N*": 7.1, "C2*": 5.1, "O*": 0.15, "C*": 0.067}}}, "rev-vdW-DF2, if every adsorbate crowds every other": {"50 to 100 °C": "no growth of W", "125 to 150 °C": "no growth of W, with solid WC favoured", "175 to 200 °C": "no growth of W, with solid C favoured", "225 to 250 °C": "no growth of W, with solid WC favoured", "275 to 575 °C": "no growth of W", "600 °C": "no growth of W, with solid WC favoured", "625 °C": "self-limited growth, with solid WC favoured", "650 °C": "self-limited growth"}, "rev-vdW-DF2, if a metal atom can join or leave the film with one halogen, as at a kink": {"50 to 125 °C": "no growth of W, with solid C favoured", "150 to 325 °C": "no growth of W", "350 to 375 °C": "no growth of W, with solid C favoured", "400 to 425 °C": "no growth of W, with solid WC favoured", "450 to 650 °C": "no growth of W, with solid C favoured"}}, "one_simulated_cycle": {"about": "Cycle 100 of rev-vdW-DF2's simulation at 400 °C, on each nm². Only the largest amounts are given.", "doses": [{"dose": "WOF4", "gases_given_off_less_taken_up": {"WOF4(g)": -2.4, "WO2F2(g)": 1.2, "WF6(g)": 1.2, "WF5(g)": 0.016, "N2(g)": 0.0098, "CO(g)": 0.0054}, "left_after_its_purge": {"N*": 7.4, "O*": 7.2, "C2*": 3.2, "F*": 0.14}}, {"dose": "(CH3)2NNH2", "gases_given_off_less_taken_up": {"H2(g)": 0.095, "HF(g)": 0.071, "(CH3)2NNH2(g)": -0.033, "N2(g)": 0.023, "CO(g)": 0.012}, "left_after_its_purge": {"N*": 7.5, "O*": 7.2, "C2*": 3.2, "F*": 0.065}}], "atoms_still_piling_up_in_each_cycle": {"C": 0.048}}, "simulated_window_up_to_400_°C": {"rev-vdW-DF2": "none", "r²SCAN+rVV10": "none", "optB88-vdW": "none", "RPBE": "none", "agreement": "No functional has one.", "rev-vdW-DF2, if every adsorbate crowds every other": "none", "rev-vdW-DF2, if a metal atom can join or leave the film with one halogen, as at a kink": "none"}}